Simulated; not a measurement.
{"formula": "Sr2ZnCoO2Se2", "space_group": "P3m1", "property": "band gap", "method": {"name": "HSE06, without phonons or spin–orbit coupling", "program": "dft", "known_error": "In our tests on 44 magnetic insulators of 3d metals, HSE06 missed the measured gap, mostly an edge of absorption, by 0.7 eV on average, and was usually too wide."}, "notes": ["Whether the gap is direct is judged in the zone of the magnetic cell, which is 4 times as large as the crystal's primitive cell and folds its bands.", "Excitations within a partly filled d shell can absorb light far below this gap.", "The remaining notes are on the crystal's structure and ground state.", "r²SCAN can choose the wrong magnetic order, or give one to a crystal that really has none.", "r²SCAN puts the magnetic metals Cr, Fe and Co too low in energy beside many of their compounds, so this crystal's energy above the hull may be too high."], "caution": "The crystal's structure or ground state is in some doubt; see the notes after the results.", "values": {"band_gap_eV": 3.22, "gap_type": "direct", "least_direct_gap_eV": 3.22}, "structure": {"cell": {"a": 4.018, "c": 11.644}, "sites": [["Sr", "1a", 0, 0, 0], ["Sr", "1b", "1/3", "2/3", 0.4921], ["Zn", "1c", "2/3", "1/3", 0.7158], ["Co", "1c", "2/3", "1/3", 0.2189], ["O", "1c", "2/3", "1/3", 0.0601], ["O", "1c", "2/3", "1/3", 0.5542], ["Se", "1a", 0, 0, 0.2899], ["Se", "1b", "1/3", "2/3", 0.7971]], "relaxed_in": "r²SCAN", "starting_structure": "a calculated one from the Open Quantum Materials Database"}, "ground_state": {"method": "r²SCAN", "program": "dft", "energy_above_hull_meV_per_atom": 15, "band_gap_eV": 1.39, "magnetic_order": "antiferromagnetic"}, "notes_on_the_results": {"notes": ["The remaining notes are on the crystal's structure and ground state.", "A non-collinear magnetic order, of which none was calculated, is likely to be lower.", "In its magnetic order, a distortion shifts atoms by up to 0.01 Å, which is averaged out in the structure that is given."]}, "run_times": {"this_property": ["HSE06 single point with band energies (32 atoms, 15 k-points, bands at 7 k-points, spin-polarised): 3.5 min on 32 vCPUs (AMD EPYC)."]}}